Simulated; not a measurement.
{"formula": "AgCuIn2Sn2S8", "space_group": "Imm2", "property": "Seebeck coefficient against doping and temperature", "of": {"carriers": "electrons"}, "method": {"name": "Boltzmann equation at a constant relaxation time, on HSE06's bands with spin–orbit coupling, as our own script fitted them to its levels and r²SCAN's", "program": "The DFT code and BoltzTraP2 26.3.1", "known_error": "In our tests on 16 doped crystals with gaps under 1 eV in r²SCAN, it missed 66 measured coefficients by 20 μV/K in the median, and nine in ten by under 70."}, "notes": ["BoltzTraP2 interpolated the bands from 407 k-points that symmetry leaves distinct, and misses further points near the edges by about 3 meV.", "Each mass is that of one parabolic band with as many electrons and the same conductivity or Seebeck coefficient.", "The values without an axis are for grains of all orientations side by side.", "While one sign of carrier conducts, the coefficient depends on how the relaxation time changes with energy, and not on its length. The second set of values has scattering in proportion to the density of states, which in doped crystals missed measurements by more, nearly always falling short, and sometimes had the wrong sign.", "Doping only moves the Fermi level in the static crystal's bands, which is crude at 10²¹ per cm³. Phonon drag and polarons are left out, and whether the crystal can be so doped or so heated isn't calculated.", "The remaining notes are on the crystal's structure and ground state.", "r²SCAN puts Cu's and Ag's filled d levels too high, so such a compound's gap is typically 0.6 to 1.1 eV too narrow, and can close."], "caution": "Some of these results are doubtful; see the notes after them.", "structure": {"cell": {"a": 7.56, "b": 7.547, "c": 10.67}, "sites": [["Ag", "2a", 0, 0, 0], ["Cu", "2b", 0, 0.5, 0.2332], ["In", "4d", 0, 0.2488, 0.6172], ["Sn", "4c", 0.25, 0, 0.3679], ["S", "4c", 0.2437, 0, 0.6101], ["S", "4c", 0.267, 0, 0.1305], ["S", "4d", 0, 0.2427, 0.3669], ["S", "4d", 0, 0.2672, 0.8636]], "relaxed_in": "r²SCAN", "starting_structure": "a calculated one from the Materials Project"}, "values": {"net_doping_per_cm3": [1e+18, 1e+19, 1e+20, 1e+21], "seebeck_coefficient_microvolt_per_K": {"300 K": [-293, -123, -66, null], "600 K": [-413, -232, -123, null], "900 K": [-508, -318, -171, null]}, "seebeck_coefficient_with_scattering_by_density_of_states_microvolt_per_K": {"300 K": [-236, -71, 0, null], "600 K": [-323, -135, -17, null], "900 K": [-390, -198, -54, null]}, "seebeck_coefficient_by_axis_microvolt_per_K": {"a": {"300 K": [-292, -122, -71, null], "600 K": [-415, -234, -130, null], "900 K": [-514, -326, -180, null]}, "b": {"300 K": [-295, -123, -58, null], "600 K": [-407, -223, -113, null], "900 K": [-496, -306, -161, null]}, "c": {"300 K": [-292, -124, -72, null], "600 K": [-420, -240, -127, null], "900 K": [-515, -326, -173, null]}}, "conductivity_over_relaxation_time_1e18_per_ohm_m_s": {"300 K": [0.13, 1.2, 7.1, null], "600 K": [0.1, 0.97, 6.9, null], "900 K": [0.083, 0.8, 6.6, null]}, "conductivity_over_relaxation_time_by_axis_1e18_per_ohm_m_s": {"a": {"300 K": [0.11, 1.0, 6.3, null], "600 K": [0.091, 0.85, 6.3, null], "900 K": [0.075, 0.72, 6.1, null]}, "b": {"300 K": [0.15, 1.4, 7.5, null], "600 K": [0.12, 1.1, 7.2, null], "900 K": [0.091, 0.88, 6.8, null]}, "c": {"300 K": [0.12, 1.1, 7.6, null], "600 K": [0.099, 0.94, 7.3, null], "900 K": [0.083, 0.8, 6.9, null]}}, "undoped_seebeck_coefficient_microvolt_per_K": {"900 K": -537}, "undoped_seebeck_coefficient_with_scattering_by_density_of_states_microvolt_per_K": {"900 K": -703}, "undoped_seebeck_coefficient_by_axis_microvolt_per_K": {"a": {"900 K": -466}, "b": {"900 K": -568}, "c": {"900 K": -572}}, "undoped_conductivity_over_relaxation_time_1e18_per_ohm_m_s": {"900 K": 0.0024}, "undoped_conductivity_over_relaxation_time_by_axis_1e18_per_ohm_m_s": {"a": {"900 K": 0.0023}, "b": {"900 K": 0.0026}, "c": {"900 K": 0.0024}}, "undoped_carriers_of_each_sign_per_cm3": {"900 K": 2.5e+16}, "fermi_level_above_the_conduction_band_bottom_eV": {"300 K": [-0.02, 0.07, 0.23, null], "600 K": [-0.11, 0.02, 0.21, null], "900 K": [-0.24, -0.05, 0.17, null]}, "conductivity_mass_in_electron_masses": {"300 K": [0.22, 0.24, 0.39, null], "600 K": [0.27, 0.29, 0.41, null], "900 K": [0.34, 0.35, 0.43, null]}, "seebeck_mass_in_electron_masses": {"300 K": [0.21, 0.22, 0.49, null], "600 K": [0.27, 0.29, 0.5, null], "900 K": [0.37, 0.39, 0.53, null]}, "highest_power_factor_over_relaxation_time_1e10_W_per_m_K2_s": {"300 K": 3.7, "600 K": 12, "900 K": 23}, "doping_at_that_power_factor_per_cm3": {"300 K": 2e+20, "600 K": 3e+20, "900 K": 3e+20}, "seebeck_coefficient_at_that_power_factor_microvolt_per_K": {"300 K": -50, "600 K": -89, "900 K": -113}, "with_a_coefficient_of_at_least_100_microvolt_per_K": {"highest_power_factor_over_relaxation_time_1e10_W_per_m_K2_s": {"300 K": 1.8, "600 K": 12}, "doping_at_that_power_factor_per_cm3": {"300 K": 9e+18, "600 K": 2e+20}, "seebeck_coefficient_at_that_power_factor_microvolt_per_K": {"300 K": -132, "600 K": -100}}, "gap_of_these_bands_eV": 1.38}, "ground_state": {"method": "r²SCAN", "program": "dft", "energy_above_hull_meV_per_atom": 9, "magnetic_order": "none"}, "notes_on_the_results": {"notes": ["The bands are r²SCAN's, corrected by a fit to HSE06's own levels at 48 k-points. Near the edges the fit misses a point that is left out of it by about 16 meV, on average.", "The bands have a gap of 1.38 eV, against a gap of 0.75 eV in r²SCAN with spin–orbit coupling.", "Within 0.3 eV of their bottom, the conduction bands have minima at Γ (one valley) and at Γ (one valley, 0.17 eV higher). Near the valence band's top the fit misses one of HSE06's own levels by 49 meV.", "The undoped values hang on the gap, and the coefficient above all on the assumption that electrons and holes have the same relaxation time. At 900 K they hold only for a perfect crystal, since a real one's defects can outnumber so few carriers. At 900 K the coefficient can be tens of μV/K off, since the sums count no state over 18 kT from the Fermi level. At 300 and 600 K the gap is too wide for the sums to give them.", "A null Seebeck coefficient at one doping is where the Fermi level would lie over 0.5 eV beyond the gap, which wasn't calculated.", "The highest power factor is sought among the dopings of 10¹⁷ to 10²¹ per cm³ that give the coefficient the carriers' own sign, and leave the Fermi level within 0.5 eV of the gap. At 300 and 600 K its coefficient is under 100 μV/K in size, so the carriers' own conduction of heat would leave a poor thermoelectric."]}, "run_times": {"this_property": ["r²SCAN+SOC single point with band energies, 10 runs (14 atoms, 72 k-points): from 20 s (bands at 4 k-points) to 78 s (bands at 85 k-points) on 16 vCPUs (AMD EPYC), summing to 8.0 min.", "Gaussian-process model of a hybrid's correction to the bands, 4 runs: 3 to 5 s each on 4 vCPUs (AMD EPYC), summing to 17 s.", "HSE06+SOC single point with band energies, 3 runs (14 atoms, 16 k-points, light settings): from 3.5 min (bands at 12 k-points) to 5.1 min (bands at 18 k-points) on 16 vCPUs (AMD EPYC), summing to 13 min.", "BoltzTraP2, band interpolation and Boltzmann transport (14 atoms, 28 bands, 407 irreducible k-points): 23 s on 4 vCPUs (AMD EPYC).", "BoltzTraP2, band interpolation and search for valleys (14 atoms, 28 bands, 407 irreducible k-points): 23 s on 4 vCPUs (AMD EPYC).", "Together these used 5.7 vCPU-hours."]}}